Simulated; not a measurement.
{"material": "amorphous Sb₂₃Ge₁₄Se₆₃", "nominal_atomic_percent": {"Ge": 14.0, "Sb": 23.0, "Se": 63.0}, "how_its_cells_were_made": "A learned potential (a NEP) cooled 6 melts of about 100 atoms (starting temperature 1200 K) at 0.7 K/ps, under 0.3 GPa, and another, PET-MAD, annealed them. VASP, in r²SCAN+rVV10 without spin, then relaxed each glass's atoms and volume at 0 K. The melts were cooled under a load, which was chosen to bring six trial glasses near their measured densities. So fast a quench leaves more disorder than a real glass has, and the composition may really crystallise or unmix.", "cells": 6, "density": {"method": "The volume that VASP's r²SCAN+rVV10 gave after the learned potential's quench.", "known_error": "It was about 4% under the measured density in 32 chalcogenide glasses and films.", "g_per_cm3": 4.74}, "thermal_conductivity": {"method": "Calculated by the harmonic theory of Allen and Feldman, in r²SCAN+rVV10 without spin, by our plane-wave PAW DFT code. That relaxed each cell's atoms again at its volume, to 0.003 eV/Å, and found its force constants by perturbation theory, at 300 eV and Γ. They were interpolated to 4×4×4 wavevectors, with the long-ranged forces of the Born charges. A mode's diffusivity sums its couplings to the others by the heat flux, and we gave that sum's delta function a Gaussian's standard deviation of 0.34 to 0.38 meV, which is four spacings of the lower half of the modes. The modes have Bose–Einstein statistics, and the structure is frozen at every temperature. Anharmonicity, the long free paths of sound waves, any electrons' heat and a film's interfaces are left out.", "known_error": "It usually reads low, and it failed its check on changes. For about 35 chalcogenide glasses and films at room temperature, it gave a median of about 0.75 of the measured value, and 0.6 to 1.15 for eight in ten. Most bulk selenides read about 0.7, as did Ge₂Sb₂Te₅, the best-measured film, while one laboratory's films and two Te-rich glasses mostly read high. It followed the changes among bulk Ge–Ga–Se glasses, but among like tellurides it did worse than assuming none. Other temperatures are unchecked, and many such glasses soften or crystallise below 600 K.", "numerical_tests": "In tests on about ten chalcogenide cells, another k-point moved the value at 300 K by up to 4%, and the recommended 500 eV by about 1% at most. Leaving out the Born charges' forces lowered it by 2 to 6%. VASP's force constants, with our own sum, gave 7% more in one cell. Twice the atoms moved GeSe₂'s by −1 ± 3%.", "at_300_k_w_per_m_k": 0.146, "its_standard_error_over_the_cells": 0.004, "by_cell_at_300_k_w_per_m_k": {"1": 0.153, "2": 0.136, "3": 0.136, "4": 0.152, "5": 0.157, "6": 0.144}, "thermal_diffusivity_at_300_k_mm2_per_s": 0.114, "by_temperature_w_per_m_k": {"100 K": 0.132, "150 K": 0.14, "200 K": 0.144, "250 K": 0.145, "300 K": 0.146, "400 K": 0.147, "500 K": 0.148, "600 K": 0.148}}, "minimum_thermal_conductivity": {"method": "Cahill and Pohl's formula, for comparison, with the speeds of sound from Voigt's averages of VASP's r²SCAN+rVV10 elastic constants. For those a learned potential proposed how the ions follow a strain.", "known_error": "It reads high. For about 35 chalcogenides, the value at 300 K was a median 1.3 times the measured one, and 1.1 to 2.1 for eight in ten. Such cells' Young's moduli average about 14% under the measured ones, so the speeds are probably a little low.", "longitudinal_and_transverse_speeds_km_per_s": [2.16, 1.17], "at_300_k_w_per_m_k": 0.25, "at_high_temperature_w_per_m_k": 0.26}, "thermodynamics": {"method": "Our harmonic sums over the same r²SCAN+rVV10 modes of our DFT code, at constant volume.", "known_error": "They weren't checked against measurements. They leave out anharmonicity, expansion, the glass transition and the configurational entropy.", "heat_capacity_j_per_g_k": {"100 K": 0.204, "150 K": 0.24, "200 K": 0.257, "250 K": 0.266, "300 K": 0.271, "400 K": 0.276, "500 K": 0.279, "600 K": 0.28}, "vibrational_entropy_at_300_k_j_per_k_and_mole_of_atoms": 42.7, "zero_point_energy_mev_per_atom": 25.0}, "vibrations": {"method": "Our sums over the same harmonic r²SCAN+rVV10 modes and Allen–Feldman diffusivities of our DFT code, with the cells pooled. A participation ratio is 1 where all atoms share a mode's energy equally.", "known_error": "They weren't checked against measurements. In four cells of various glasses, VASP's wavenumbers agreed within about 5 cm⁻¹ (root mean square). So small a cell describes the lowest band poorly, and overstates a localised mode's participation ratio.", "columns": ["per cent of the modes", "their mean diffusivity in mm²/s", "per cent of the conductivity at 300 K", "their mean participation ratio at Γ", "per cent of the infrared intensity at Γ, by the Born charges of every cell"], "by_wavenumber_per_cm": {"0 to 20": [2.8, 0.428, 11.1, 0.4, 0.3], "20 to 40": [9.0, 0.283, 23.5, 0.48, 1.5], "40 to 60": [11.5, 0.201, 21.2, 0.47, 2.5], "60 to 80": [11.9, 0.15, 16.3, 0.45, 4.8], "80 to 100": [11.0, 0.102, 10.2, 0.41, 5.3], "100 to 120": [7.3, 0.06, 3.9, 0.3, 5.3], "120 to 140": [4.5, 0.04, 1.6, 0.21, 4.2], "140 to 160": [2.7, 0.027, 0.7, 0.08, 6.1], "160 to 180": [3.9, 0.042, 1.4, 0.12, 13.7], "180 to 200": [9.0, 0.058, 4.5, 0.24, 17.6], "200 to 220": [9.1, 0.04, 3.1, 0.21, 8.3], "220 to 240": [4.0, 0.018, 0.6, 0.1, 4.2], "240 to 260": [2.1, 0.02, 0.4, 0.07, 6.4], "260 to 280": [4.3, 0.017, 0.6, 0.07, 7.4], "280 to 300": [4.8, 0.02, 0.7, 0.08, 8.9], "300 to 320": [2.0, 0.012, 0.2, 0.06, 3.3], "320 to 340": [0.1, 0.013, 0.0, 0.06, 0.2]}}, "dielectric_response": {"method": "Perturbation theory in r²SCAN+rVV10 by our DFT code, on one shifted k-point, with the ions' part from the harmonic modes at Γ. One soft mode can dominate that part in a cell, so these are medians over every cell.", "known_error": "These weren't checked against measurements, and defect levels in a quenched cell's gap can inflate them. In 99 chalcogenide cells the electronic constant was a median 6% above that of a method in VASP, and the static one 9%. In cells 4 and 5, the program warned that the k-points may be too few for this response.", "electronic_dielectric_constant": 8.28, "static_dielectric_constant": 17.5, "mean_born_charges_e": {"Ge": 2.5, "Sb": 2.88, "Se": -1.6}}, "run_times": ["r²SCAN+rVV10 relaxation, perturbation theory with a field and Allen–Feldman sums in our DFT code, 6 runs (97 to 103 atoms): 1,034 to 3,227 s each on 16 vCPUs (AMD EPYC)."]}